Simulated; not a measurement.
{"series": "The residual resistivity of RuAl (CsCl type) with Sb on sites of Al", "what_changes": "their number", "about": "These values are gathered from the members' own records, and the series may have further members that aren't given here. A pair of members is compared in the methods that have both. The methods disagree on it if two put it in opposite orders, each by more than any stated margin, and it's otherwise too close to tell if one is within that margin. Signs are counted likewise. A percentage is null where the mean size is within the margin. Agreement between methods doesn't show that they're right.", "quantities": [{"quantity": "the residual resistivity, in µΩ·cm", "methods_and_checks": ["The Kubo–Greenwood formula on plane-wave DFT in VASP, with our own extrapolation from an added scattering rate η to none, in three random supercells of about 200 sites, with their atoms at rest after relaxations by a learned potential and then PBEsol. The cells' scatter leaves a value unsure by several per cent or more, in all the methods alike, so close members' order is unsure. We didn't calculate whether a crystal would hold so much disorder. We compared about 680 of our results with about 3 defects for each 100 sites, in PBEsol, with the dilute limit by another method and program, which they needn't match exactly. In hosts with ample carriers, about 530 defects with no spin gave a median of 0.99 times that limit, with four fifths between 0.78 and 1.22 times, and all between 0.3 and 2.5. Another 70 weak scatterers, whose limit is under 5 µΩ·cm, gave 0.8 to 2.3 times, and 34 that were run with spin 0.2 to 1.9. In semimetals and other hosts with few carriers, 46 gave 0.1 to 3.3 times. That leaves out the cases that we call unresolved and ten whose guests lay in another place, and no larger amount was compared. The functionals share these errors, so their spread is no bound on them. This method narrowly passed its lab check on crystals. r²SCAN (or PBEsol, for three with moments) was off by a factor of 1.32 on average, where our limit for passing is 1.35, against the measured residual resistivities of 21 crystals with 2 to 26% of vacancies or solutes. It gave 0.6 to 1.3 times the measured value, but 3.5 times for one nitride whose perfect crystal is unstable. It put in the right order all ten pairs that differ only in amount, and whose measured values differ by over 20%. None had interstitials or exchanged atoms, and none was of NiAl, TiN, Ru, Mo, Rh or Ir."], "members": [{"member": "6.1 for each 100 of all its sites, which is 12% of its Al sites", "note": "In PBEsol and LDA a higher range of η moves the value by over 20%.", "r²SCAN": 3.1, "PBEsol": 3.1, "LDA": 3.1}, {"member": "25.0 for each 100 of all its sites, which is 50% of its Al sites", "note": "In r²SCAN, PBEsol and LDA a higher range of η moves the value by over 20%.", "r²SCAN": 31.0, "PBEsol": 31.5, "LDA": 30.4}], "agreement": {"margin": 2.0, "all methods": {"on_each_member's_sign": {"agree": 2, "disagree": 0}, "on_each_pair's_order": {"agree": 1, "disagree": 0}}, "PBEsol against r²SCAN": {"on_each_member's_sign": {"agree": 2, "disagree": 0}, "on_each_pair's_order": {"agree": 1, "disagree": 0}, "mean_difference": 0.25, "mean_absolute_difference_as_percent_of_the_mean_size": 1.5, "mean_absolute_difference_in_changes_between_members_as_percent_of_their_mean_size": 1.8}, "LDA against r²SCAN": {"on_each_member's_sign": {"agree": 2, "disagree": 0}, "on_each_pair's_order": {"agree": 1, "disagree": 0}, "mean_difference": -0.3, "mean_absolute_difference_as_percent_of_the_mean_size": 1.8, "mean_absolute_difference_in_changes_between_members_as_percent_of_their_mean_size": 2.2}}}]}